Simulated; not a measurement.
{"series": "the step X–H + H′₂ → X–H′ + HH′ (X is the site's own atom), at the dangling bonds in a stack of HfO₂/SiO₂ on Si₀.₇₅Ge₀.₂₅(001)", "what_changes": "the site", "about": "These values are gathered from the members' own records, and the series may have further members that aren't given here. A pair of members is compared in the methods that have both. The methods disagree on it if two put it in opposite orders, each by more than any stated margin, and it's otherwise too close to tell if one is within that margin. Signs are counted likewise. A percentage is null where the mean size is within the margin. Agreement between methods doesn't show that they're right.", "quantities": [{"quantity": "the barrier from the start, in eV", "methods_and_checks": ["Plane-wave PAW DFT, with waves that fade out about a cutoff of 510 eV and end at 561, the one k-point (¼, ¼, ¼) and 0.01 eV of Gaussian smearing. A learned potential proposed each route, and r²SCAN and HSE06 each relaxed its ends and its elastic band, unless a member's note says otherwise. The other hybrids are single points on HSE06's path, and the other functionals on r²SCAN's. Each member has its own lowest route, so the partner atoms can differ, as well as what the series changes. A route has a start and an end. Each is this route's own local minimum, with the reactants or the products side by side, and their lowest form can lie well under it. Against 10 measured activation energies of H₂'s reaction with dangling bonds and of the H's loss, with zero-point terms, HSE06 was 0.35 eV off on average (16% of their size). That missed our marks, but beat predicting no change between like cases. The others' mean misses were: HISS 0.36 eV (17%), r²SCAN 0.39 eV (18%). At the Si and Ge of a channel, its barriers counted from H₂ in the gas were on average 0.33 eV too low (21%), and its energies to free an H atom 0.48 eV too high (18%). Some of the measured barriers count from H₂ dissolved in the oxide, which could move that first error by 0.1 eV (6%) either way. Those are all in Si, SiGe, SiC or SiO₂, and no other material's, passivant's or step's energy was checked."], "members": [{"member": "a dangling bond on Si, backed by one Ge, one O and one Si, at H102, 0.6 Å into the Si₀.₇₅Ge₀.₂₅ from interface 1, the upper (001) face of Si₀.₇₅Ge₀.₂₅ under SiO₂", "note": "In HSE06 the program warned that an end may lie above its minimum, which would make the barrier from it too low. In HSE06 the path passes a well of at least 1.05 eV, so it is more than one step, and only one of its tops was climbed. In r²SCAN the path passes a well of at least 0.77 eV, so it is more than one step, and only one of its tops was climbed.", "HSE06": 1.85, "HISS": 2.01, "r²SCAN": 1.81, "r²SCAN+rVV10": 1.8, "RPBE": 1.73}, {"member": "a dangling bond on Si, backed by two Ge and one O, at H114, 0.4 Å into the Si₀.₇₅Ge₀.₂₅ from interface 4, the lower (001) face of Si₀.₇₅Ge₀.₂₅ under SiO₂", "note": "In r²SCAN another route's start, with the reactants placed otherwise, lies 0.68 eV under this one's, so the barrier from there is that much higher.", "HSE06": 1.71, "HISS": 1.86, "r²SCAN": 1.66, "r²SCAN+rVV10": 1.66, "RPBE": 1.61}, {"member": "a dangling bond on Si, backed by two Ge and one Si, at H116, 0.6 Å into the Si₀.₇₅Ge₀.₂₅ from interface 4, the lower (001) face of Si₀.₇₅Ge₀.₂₅ under SiO₂", "note": "In HSE06 the path passes a well of at least 2.04 eV, so it is more than one step, and only one of its tops was climbed.", "HSE06": 2.83, "HISS": 3.18, "r²SCAN": 2.74, "r²SCAN+rVV10": 2.71, "RPBE": 2.44}, {"member": "a dangling bond on Si, backed by two Si and one Ge, at H104, 0.4 Å into the Si₀.₇₅Ge₀.₂₅ from interface 1, the upper (001) face of Si₀.₇₅Ge₀.₂₅ under SiO₂", "note": "In HSE06 the path passes a well of at least 0.67 eV, so it is more than one step, and only one of its tops was climbed. In r²SCAN the path passes a well of at least 0.35 eV, so it is more than one step, and only one of its tops was climbed.", "HSE06": 2.8, "HISS": 3.1, "r²SCAN": 2.74, "r²SCAN+rVV10": 2.73, "RPBE": 2.61}], "agreement": {"margin": 0.05, "all methods": {"on_each_member's_sign": {"agree": 4, "disagree": 0}, "on_each_pair's_order": {"agree": 5, "disagree": 1}}, "HISS against HSE06": {"on_each_member's_sign": {"agree": 4, "disagree": 0}, "on_each_pair's_order": {"agree": 5, "disagree": 0, "too_close_to_tell": 1}, "mean_difference": 0.24, "mean_absolute_difference_as_percent_of_the_mean_size": 10.4, "mean_absolute_difference_in_changes_between_members_as_percent_of_their_mean_size": 17.2}, "r²SCAN against HSE06": {"on_each_member's_sign": {"agree": 4, "disagree": 0}, "on_each_pair's_order": {"agree": 5, "disagree": 0, "too_close_to_tell": 1}, "mean_difference": -0.06, "mean_absolute_difference_as_percent_of_the_mean_size": 2.6, "mean_absolute_difference_in_changes_between_members_as_percent_of_their_mean_size": 3.7}, "r²SCAN+rVV10 against HSE06": {"on_each_member's_sign": {"agree": 4, "disagree": 0}, "on_each_pair's_order": {"agree": 5, "disagree": 0, "too_close_to_tell": 1}, "mean_difference": -0.0725, "mean_absolute_difference_as_percent_of_the_mean_size": 3.2, "mean_absolute_difference_in_changes_between_members_as_percent_of_their_mean_size": 5.3}, "RPBE against HSE06": {"on_each_member's_sign": {"agree": 4, "disagree": 0}, "on_each_pair's_order": {"agree": 5, "disagree": 0, "too_close_to_tell": 1}, "mean_difference": -0.2, "mean_absolute_difference_as_percent_of_the_mean_size": 8.7, "mean_absolute_difference_in_changes_between_members_as_percent_of_their_mean_size": 21.8}}}, {"quantity": "the reverse barrier, in eV", "methods_and_checks": ["Plane-wave PAW DFT, with waves that fade out about a cutoff of 510 eV and end at 561, the one k-point (¼, ¼, ¼) and 0.01 eV of Gaussian smearing. A learned potential proposed each route, and r²SCAN and HSE06 each relaxed its ends and its elastic band, unless a member's note says otherwise. The other hybrids are single points on HSE06's path, and the other functionals on r²SCAN's. Each member has its own lowest route, so the partner atoms can differ, as well as what the series changes. A route has a start and an end. Each is this route's own local minimum, with the reactants or the products side by side, and their lowest form can lie well under it. Against 10 measured activation energies of H₂'s reaction with dangling bonds and of the H's loss, with zero-point terms, HSE06 was 0.35 eV off on average (16% of their size). That missed our marks, but beat predicting no change between like cases. The others' mean misses were: HISS 0.36 eV (17%), r²SCAN 0.39 eV (18%). At the Si and Ge of a channel, its barriers counted from H₂ in the gas were on average 0.33 eV too low (21%), and its energies to free an H atom 0.48 eV too high (18%). Some of the measured barriers count from H₂ dissolved in the oxide, which could move that first error by 0.1 eV (6%) either way. Those are all in Si, SiGe, SiC or SiO₂, and no other material's, passivant's or step's energy was checked."], "members": [{"member": "a dangling bond on Si, backed by one Ge, one O and one Si, at H102, 0.6 Å into the Si₀.₇₅Ge₀.₂₅ from interface 1, the upper (001) face of Si₀.₇₅Ge₀.₂₅ under SiO₂", "note": "In HSE06 the program warned that an end may lie above its minimum, which would make the barrier from it too low. In HSE06 the path passes a well of at least 1.05 eV, so it is more than one step, and only one of its tops was climbed. In r²SCAN the path passes a well of at least 0.77 eV, so it is more than one step, and only one of its tops was climbed.", "HSE06": 2.09, "HISS": 2.27, "r²SCAN": 2.14, "r²SCAN+rVV10": 2.15, "RPBE": 2.02}, {"member": "a dangling bond on Si, backed by two Ge and one O, at H114, 0.4 Å into the Si₀.₇₅Ge₀.₂₅ from interface 4, the lower (001) face of Si₀.₇₅Ge₀.₂₅ under SiO₂", "note": "In r²SCAN another route's start, with the reactants placed otherwise, lies 0.68 eV under this one's, so the barrier from there is that much higher.", "HSE06": 2.34, "HISS": 2.5, "r²SCAN": 2.34, "r²SCAN+rVV10": 2.34, "RPBE": 2.32}, {"member": "a dangling bond on Si, backed by two Ge and one Si, at H116, 0.6 Å into the Si₀.₇₅Ge₀.₂₅ from interface 4, the lower (001) face of Si₀.₇₅Ge₀.₂₅ under SiO₂", "note": "In HSE06 the path passes a well of at least 2.04 eV, so it is more than one step, and only one of its tops was climbed.", "HSE06": 2.83, "HISS": 3.18, "r²SCAN": 2.74, "r²SCAN+rVV10": 2.71, "RPBE": 2.43}, {"member": "a dangling bond on Si, backed by two Si and one Ge, at H104, 0.4 Å into the Si₀.₇₅Ge₀.₂₅ from interface 1, the upper (001) face of Si₀.₇₅Ge₀.₂₅ under SiO₂", "note": "In HSE06 the path passes a well of at least 0.67 eV, so it is more than one step, and only one of its tops was climbed. In r²SCAN the path passes a well of at least 0.35 eV, so it is more than one step, and only one of its tops was climbed.", "HSE06": 2.45, "HISS": 2.74, "r²SCAN": 2.4, "r²SCAN+rVV10": 2.39, "RPBE": 2.27}], "agreement": {"margin": 0.05, "all methods": {"on_each_member's_sign": {"agree": 4, "disagree": 0}, "on_each_pair's_order": {"agree": 5, "disagree": 0, "too_close_to_tell": 1}}, "HISS against HSE06": {"on_each_member's_sign": {"agree": 4, "disagree": 0}, "on_each_pair's_order": {"agree": 6, "disagree": 0}, "mean_difference": 0.245, "mean_absolute_difference_as_percent_of_the_mean_size": 10.1, "mean_absolute_difference_in_changes_between_members_as_percent_of_their_mean_size": 29.2}, "r²SCAN against HSE06": {"on_each_member's_sign": {"agree": 4, "disagree": 0}, "on_each_pair's_order": {"agree": 6, "disagree": 0}, "mean_difference": -0.0225, "mean_absolute_difference_as_percent_of_the_mean_size": 2.0, "mean_absolute_difference_in_changes_between_members_as_percent_of_their_mean_size": 20.2}, "r²SCAN+rVV10 against HSE06": {"on_each_member's_sign": {"agree": 4, "disagree": 0}, "on_each_pair's_order": {"agree": 5, "disagree": 0, "too_close_to_tell": 1}, "mean_difference": -0.03, "mean_absolute_difference_as_percent_of_the_mean_size": 2.5, "mean_absolute_difference_in_changes_between_members_as_percent_of_their_mean_size": 25.8}, "RPBE against HSE06": {"on_each_member's_sign": {"agree": 4, "disagree": 0}, "on_each_pair's_order": {"agree": 5, "disagree": 0, "too_close_to_tell": 1}, "mean_difference": -0.167, "mean_absolute_difference_as_percent_of_the_mean_size": 6.9, "mean_absolute_difference_in_changes_between_members_as_percent_of_their_mean_size": 53.6}}}, {"quantity": "the reaction energy, in eV", "methods_and_checks": ["Plane-wave PAW DFT, with waves that fade out about a cutoff of 510 eV and end at 561, the one k-point (¼, ¼, ¼) and 0.01 eV of Gaussian smearing. A learned potential proposed each route, and r²SCAN and HSE06 each relaxed its ends and its elastic band, unless a member's note says otherwise. The other hybrids are single points on HSE06's path, and the other functionals on r²SCAN's. Each member has its own lowest route, so the partner atoms can differ, as well as what the series changes. A route has a start and an end. Each is this route's own local minimum, with the reactants or the products side by side, and their lowest form can lie well under it. Against 10 measured activation energies of H₂'s reaction with dangling bonds and of the H's loss, with zero-point terms, HSE06 was 0.35 eV off on average (16% of their size). That missed our marks, but beat predicting no change between like cases. The others' mean misses were: HISS 0.36 eV (17%), r²SCAN 0.39 eV (18%). At the Si and Ge of a channel, its barriers counted from H₂ in the gas were on average 0.33 eV too low (21%), and its energies to free an H atom 0.48 eV too high (18%). Some of the measured barriers count from H₂ dissolved in the oxide, which could move that first error by 0.1 eV (6%) either way. Those are all in Si, SiGe, SiC or SiO₂, and no other material's, passivant's or step's energy was checked."], "members": [{"member": "a dangling bond on Si, backed by one Ge, one O and one Si, at H102, 0.6 Å into the Si₀.₇₅Ge₀.₂₅ from interface 1, the upper (001) face of Si₀.₇₅Ge₀.₂₅ under SiO₂", "note": "In HSE06 the program warned that an end may lie above its minimum, which would make the barrier from it too low. In HSE06 the path passes a well of at least 1.05 eV, so it is more than one step, and only one of its tops was climbed. In r²SCAN the path passes a well of at least 0.77 eV, so it is more than one step, and only one of its tops was climbed.", "HSE06": -0.25, "HISS": -0.26, "r²SCAN": -0.34, "r²SCAN+rVV10": -0.35, "RPBE": -0.29}, {"member": "a dangling bond on Si, backed by two Ge and one O, at H114, 0.4 Å into the Si₀.₇₅Ge₀.₂₅ from interface 4, the lower (001) face of Si₀.₇₅Ge₀.₂₅ under SiO₂", "note": "In r²SCAN another route's start, with the reactants placed otherwise, lies 0.68 eV under this one's, so the barrier from there is that much higher.", "HSE06": -0.62, "HISS": -0.64, "r²SCAN": -0.68, "r²SCAN+rVV10": -0.69, "RPBE": -0.71}, {"member": "a dangling bond on Si, backed by two Ge and one Si, at H116, 0.6 Å into the Si₀.₇₅Ge₀.₂₅ from interface 4, the lower (001) face of Si₀.₇₅Ge₀.₂₅ under SiO₂", "note": "In HSE06 the path passes a well of at least 2.04 eV, so it is more than one step, and only one of its tops was climbed.", "HSE06": 0.0, "HISS": 0.0, "r²SCAN": 0.0, "r²SCAN+rVV10": 0.0, "RPBE": 0.0}, {"member": "a dangling bond on Si, backed by two Si and one Ge, at H104, 0.4 Å into the Si₀.₇₅Ge₀.₂₅ from interface 1, the upper (001) face of Si₀.₇₅Ge₀.₂₅ under SiO₂", "note": "In HSE06 the path passes a well of at least 0.67 eV, so it is more than one step, and only one of its tops was climbed. In r²SCAN the path passes a well of at least 0.35 eV, so it is more than one step, and only one of its tops was climbed.", "HSE06": 0.35, "HISS": 0.36, "r²SCAN": 0.35, "r²SCAN+rVV10": 0.35, "RPBE": 0.34}], "agreement": {"margin": 0.05, "all methods": {"on_each_member's_sign": {"agree": 3, "disagree": 0, "too_close_to_tell": 1}, "on_each_pair's_order": {"agree": 6, "disagree": 0}}, "HISS against HSE06": {"on_each_member's_sign": {"agree": 3, "disagree": 0, "too_close_to_tell": 1}, "on_each_pair's_order": {"agree": 6, "disagree": 0}, "mean_difference": -0.005, "mean_absolute_difference_as_percent_of_the_mean_size": 3.3, "mean_absolute_difference_in_changes_between_members_as_percent_of_their_mean_size": 3.2}, "r²SCAN against HSE06": {"on_each_member's_sign": {"agree": 3, "disagree": 0, "too_close_to_tell": 1}, "on_each_pair's_order": {"agree": 6, "disagree": 0}, "mean_difference": -0.0375, "mean_absolute_difference_as_percent_of_the_mean_size": 12.3, "mean_absolute_difference_in_changes_between_members_as_percent_of_their_mean_size": 10.4}, "r²SCAN+rVV10 against HSE06": {"on_each_member's_sign": {"agree": 3, "disagree": 0, "too_close_to_tell": 1}, "on_each_pair's_order": {"agree": 6, "disagree": 0}, "mean_difference": -0.0425, "mean_absolute_difference_as_percent_of_the_mean_size": 13.9, "mean_absolute_difference_in_changes_between_members_as_percent_of_their_mean_size": 11.7}, "RPBE against HSE06": {"on_each_member's_sign": {"agree": 3, "disagree": 0, "too_close_to_tell": 1}, "on_each_pair's_order": {"agree": 6, "disagree": 0}, "mean_difference": -0.035, "mean_absolute_difference_as_percent_of_the_mean_size": 11.5, "mean_absolute_difference_in_changes_between_members_as_percent_of_their_mean_size": 9.5}}}, {"quantity": "the top's height over the separated reactants, with the site neutral, any molecule in the gas and any carrier at the band edge of Si₀.₇₅Ge₀.₂₅, in eV", "methods_and_checks": ["Plane-wave PAW DFT, with waves that fade out about a cutoff of 510 eV and end at 561, the one k-point (¼, ¼, ¼) and 0.01 eV of Gaussian smearing. A learned potential proposed each route, and r²SCAN and HSE06 each relaxed its ends and its elastic band, unless a member's note says otherwise. The other hybrids are single points on HSE06's path, and the other functionals on r²SCAN's. Each member has its own lowest route, so the partner atoms can differ, as well as what the series changes. A route has a start and an end. Each is this route's own local minimum, with the reactants or the products side by side, and their lowest form can lie well under it. Against 10 measured activation energies of H₂'s reaction with dangling bonds and of the H's loss, with zero-point terms, HSE06 was 0.35 eV off on average (16% of their size). That missed our marks, but beat predicting no change between like cases. The others' mean misses were: HISS 0.36 eV (17%), r²SCAN 0.39 eV (18%). At the Si and Ge of a channel, its barriers counted from H₂ in the gas were on average 0.33 eV too low (21%), and its energies to free an H atom 0.48 eV too high (18%). Some of the measured barriers count from H₂ dissolved in the oxide, which could move that first error by 0.1 eV (6%) either way. Those are all in Si, SiGe, SiC or SiO₂, and no other material's, passivant's or step's energy was checked."], "members": [{"member": "a dangling bond on Si, backed by one Ge, one O and one Si, at H102, 0.6 Å into the Si₀.₇₅Ge₀.₂₅ from interface 1, the upper (001) face of Si₀.₇₅Ge₀.₂₅ under SiO₂", "note": "In HSE06 the program warned that an end may lie above its minimum, which would make the barrier from it too low. In HSE06 the path passes a well of at least 1.05 eV, so it is more than one step, and only one of its tops was climbed. In r²SCAN the path passes a well of at least 0.77 eV, so it is more than one step, and only one of its tops was climbed.", "HSE06": 2.4, "HISS": 2.54, "r²SCAN": 2.37, "r²SCAN+rVV10": 2.27, "RPBE": 2.58}, {"member": "a dangling bond on Si, backed by two Ge and one O, at H114, 0.4 Å into the Si₀.₇₅Ge₀.₂₅ from interface 4, the lower (001) face of Si₀.₇₅Ge₀.₂₅ under SiO₂", "note": "In r²SCAN another route's start, with the reactants placed otherwise, lies 0.68 eV under this one's, so the barrier from there is that much higher.", "HSE06": 2.23, "HISS": 2.36, "r²SCAN": 2.17, "r²SCAN+rVV10": 2.07, "RPBE": 2.42}, {"member": "a dangling bond on Si, backed by two Ge and one Si, at H116, 0.6 Å into the Si₀.₇₅Ge₀.₂₅ from interface 4, the lower (001) face of Si₀.₇₅Ge₀.₂₅ under SiO₂", "note": "In HSE06 the path passes a well of at least 2.04 eV, so it is more than one step, and only one of its tops was climbed.", "HSE06": 3.19, "HISS": 3.49, "r²SCAN": 3.05, "r²SCAN+rVV10": 2.92, "RPBE": 3.1}, {"member": "a dangling bond on Si, backed by two Si and one Ge, at H104, 0.4 Å into the Si₀.₇₅Ge₀.₂₅ from interface 1, the upper (001) face of Si₀.₇₅Ge₀.₂₅ under SiO₂", "note": "In HSE06 the path passes a well of at least 0.67 eV, so it is more than one step, and only one of its tops was climbed. In r²SCAN the path passes a well of at least 0.35 eV, so it is more than one step, and only one of its tops was climbed.", "HSE06": 2.6, "HISS": 2.86, "r²SCAN": 2.49, "r²SCAN+rVV10": 2.38, "RPBE": 2.61}], "agreement": {"margin": 0.05, "all methods": {"on_each_member's_sign": {"agree": 4, "disagree": 0}, "on_each_pair's_order": {"agree": 5, "disagree": 0, "too_close_to_tell": 1}}, "HISS against HSE06": {"on_each_member's_sign": {"agree": 4, "disagree": 0}, "on_each_pair's_order": {"agree": 6, "disagree": 0}, "mean_difference": 0.208, "mean_absolute_difference_as_percent_of_the_mean_size": 8.0, "mean_absolute_difference_in_changes_between_members_as_percent_of_their_mean_size": 20.5}, "r²SCAN against HSE06": {"on_each_member's_sign": {"agree": 4, "disagree": 0}, "on_each_pair's_order": {"agree": 6, "disagree": 0}, "mean_difference": -0.085, "mean_absolute_difference_as_percent_of_the_mean_size": 3.3, "mean_absolute_difference_in_changes_between_members_as_percent_of_their_mean_size": 12.3}, "r²SCAN+rVV10 against HSE06": {"on_each_member's_sign": {"agree": 4, "disagree": 0}, "on_each_pair's_order": {"agree": 6, "disagree": 0}, "mean_difference": -0.195, "mean_absolute_difference_as_percent_of_the_mean_size": 7.5, "mean_absolute_difference_in_changes_between_members_as_percent_of_their_mean_size": 15.6}, "RPBE against HSE06": {"on_each_member's_sign": {"agree": 4, "disagree": 0}, "on_each_pair's_order": {"agree": 5, "disagree": 0, "too_close_to_tell": 1}, "mean_difference": 0.0725, "mean_absolute_difference_as_percent_of_the_mean_size": 4.5, "mean_absolute_difference_in_changes_between_members_as_percent_of_their_mean_size": 32.8}}}]}